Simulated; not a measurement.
{"formula": "Pd6Au3Zn", "space_group": "P2_1/m", "property": "orbital make-up of the electronic states", "method": {"name": "r²SCAN, with Löwdin's projections of the states", "program": "our DFT code", "known_error": "In our tests on 61 crystals, our DFT code and VASP agreed within 0.05 eV on a centre and 1 point on a share nine times in ten, but another choice of orbitals often changes a share by 10 to 60% of itself, and typically moves a centre by 0.1 eV, or by 0.3 for an early metal's d and 0.7 for a metal's p."}, "notes": ["Our DFT code projects the states on free atoms' orbitals, made orthogonal by Löwdin's method, and our own script averages over energy, so counts and shares are approximate.", "A shell's centre is the mean energy of the middle 80% of its filled states, over all its element's atoms, and its marks are the means around their 10% and 90% points. Its count includes its share of the bonds, so a formally empty shell has one too.", "In our tests against measurement (in arXiv:1505.05245 and arXiv:2007.11150), r²SCAN put the d states of Zn and Cd 1.6 to 3.2 eV too high.", "Energies are from the Fermi level, and states are counted down to −12 eV, or −17 for Zn 3d. A shell may have gaps between its marks, so its centre is a mean and needn't be a level. Weight in a distant band can pull a mark far out, and the centre too.", "Densities of states are of both spins, and are converged to about 5%, except beside narrow peaks and in dips. Those at the Fermi level are averaged over about 0.1 eV, so beside a steep edge they take in its tail.", "The rest of the states lies in shells that aren't named, such as most elements' outer s, or in no orbital, as between the atoms. Most metals' empty p shells aren't projected on, so their neighbours' counts and shares take in part of that weight.", "These states are calculated without spin–orbit coupling, which would split Au 5d."], "caution": "The crystal's structure or ground state is in some doubt; see the notes after the results.", "values": {"filled_shells": {"Pd 4d": {"electrons_per_atom": 9.4, "centre_eV": -2.27, "lower_mark_eV": -4.7, "upper_mark_eV": -0.6}, "Au 5d": {"electrons_per_atom": 9.7, "centre_eV": -4.04, "lower_mark_eV": -5.7, "upper_mark_eV": -1.5}, "Zn 3d": {"electrons_per_atom": 10.0, "centre_eV": -6.91, "lower_mark_eV": -7.1, "upper_mark_eV": -6.2}}, "states_at_the_fermi_level_per_eV_per_atom": 0.67, "mean_states_per_eV_per_atom_in_ranges_from_the_fermi_level": {"−1.5 to 0 eV": 1.6, "−0.3 to 0 eV": 0.92, "0 to 0.3 eV": 0.44, "0 to 1.5 eV": 0.3}, "shares_at_the_fermi_level_percent": {"Pd 4d": 75, "Au 5d": 8, "the rest": 17}, "states_at_the_fermi_level_per_eV_per_atom_of_its_element": {"Pd 4d": 0.83, "Au 5d": 0.19, "Zn 3d": 0.007}}, "structure": {"cell": {"a": 8.675, "b": 4.004, "c": 8.937, "beta": 92.47}, "sites": [["Pd", "2e", 0.0497, 0.25, 0.4004], ["Pd", "2e", 0.274, 0.25, 0.0086], ["Pd", "2e", 0.3486, 0.25, 0.3061], ["Pd", "2e", 0.4547, 0.25, 0.6078], ["Pd", "2e", 0.6297, 0.25, 0.1809], ["Pd", "2e", 0.8429, 0.25, 0.7984], ["Au", "2e", 0.1554, 0.25, 0.7082], ["Au", "2e", 0.7466, 0.25, 0.4941], ["Au", "2e", 0.947, 0.25, 0.0963], ["Zn", "2e", 0.5566, 0.25, 0.8879]], "relaxed_in": "r²SCAN", "starting_structure": "a calculated one from the Alexandria database"}, "ground_state": {"method": "r²SCAN", "program": "our DFT code", "energy_above_hull_meV_per_atom": 14, "magnetic_order": "none"}, "notes_on_the_results": {"notes": ["Within 1.5 eV of the Fermi level the density of states, per eV and atom and averaged over about 0.1 eV, is highest (1.97) at −0.90 eV. Within 1.5 eV of the Fermi level it is lowest (0.22) at the upper end of that range.", "The remaining notes are on the crystal's structure and ground state.", "The crystal's relaxation moved far from the starting structure."]}, "run_times": {"this_property": ["Our DFT code, r²SCAN single point with density of states (20 atoms, 144 k-points, 1,024-point k-mesh for the density of states): 4.2 min on 16 vCPUs (Intel Xeon)."]}}